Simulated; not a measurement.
{"formula": "Na3MnSb2Se6", "space_group": "C2/m", "property": "Bader charges", "method": {"name": "r²SCAN, with Bader's analysis of the density", "program": "our DFT code", "known_error": "In our tests on over 100 crystals, our DFT code's and VASP's mean charges of an element differed by 0.01 e in the median, and by about 0.3 e at most, in perchlorates, where our DFT code's match a calculation with all the electrons."}, "notes": ["A Bader charge is not an oxidation state: in a salt it's usually smaller, and in an alloy it also counts how the atoms share the space.", "Our own script averages the atoms' charges, and gives any maximum of the density on a bond between two like atoms of a non-metal or metalloid to those atoms.", "Electrons between the atoms, as in an electride, count as an atom's unless the density has a maximum there.", "The values leave out spin–orbit coupling.", "The remaining notes are on the crystal's structure and ground state.", "Without a U, r²SCAN can turn an insulating sulfide or selenide with moments into a metal, as r²SCAN did GaV₄S₈ in our tests, though most such metals had no gap in HSE06 either.", "r²SCAN can give a metal moments that are too large, or that the real one lacks, and can choose the wrong order."], "caution": "The crystal's structure or ground state is in some doubt; see the notes after the results.", "structure": {"cell": {"a": 6.95, "b": 12.036, "c": 7.361, "beta": 108.39}, "sites": [["Na", "2a", 0, 0, 0], ["Na", "4g", 0, 0.3255, 0], ["Mn", "2d", 0, 0.5, 0.5], ["Sb", "4h", 0, 0.1658, 0.5], ["Se", "4i", 0.254, 0, 0.7272], ["Se", "8j", 0.2349, 0.3394, 0.7235]], "relaxed_in": "r²SCAN", "starting_structure": "a calculated one from the Alexandria database"}, "values": {"mean_charges_e": {"Na": 0.85, "Mn": 1.2, "Sb": 1.12, "Se": -1.0}, "mean_basin_volumes_Å3": {"Na": 9.8, "Mn": 12.7, "Sb": 20.9, "Se": 34.7}}, "ground_state": {"method": "r²SCAN", "program": "our DFT code", "energy_above_hull_meV_per_atom": 35, "magnetic_order": "ferromagnetic", "kind_of_order_is_decided_in_this_method": false}, "notes_on_the_results": {"notes": ["The remaining notes are on the crystal's structure and ground state.", "The magnetic order is undecided, since the lowest states are too close to rank with confidence.", "The ground state's Fermi level lies about 0.3 eV below a gap of about 1.4 eV, with 1 hole between them for every 12 atoms."]}, "run_times": {"this_property": ["Our DFT code, r²SCAN single point with Bader charges (12 atoms, 288 k-points, spin-polarised): 2.0 min on 16 vCPUs (Intel Xeon)."]}}